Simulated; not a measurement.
{"formula": "Ge4Se9", "space_group": "Pca2_1", "property": "point defect", "of": {"defect": "Br on Se's site", "site": ["Se", "4a", 0.1466, 0.341, 0.4809]}, "method": {"name": "HSE06 supercell at one k-point, with the atoms relaxed from where r²SCAN+rVV10 left them after a search in PBEsol, and corrected for its size, with r²SCAN+rVV10's changes of energy in a larger supercell of 208 atoms", "program": "VASP 6.6.1, with our DFT code for the band gap and the permittivities, and pydefect 0.10.1 for the correction", "known_error": "Twenty donors' levels were 0.13 eV from measured ones on average, but the eight deeper than 0.1 eV were 0.3 off and the worst 1.2; those tests had no larger supercell and no relaxation in the hybrid."}, "notes": ["Only the nearest neighbours are listed, so longer bonds may be left out. An element's sites are numbered in the order in which the structure lists them.", "The remaining notes are on the crystal's structure and ground state.", "The gap in r²SCAN+rVV10 is typically 20 to 30% too narrow, by our tests."], "caution": "Some of these results are doubtful; see the notes after them.", "values": {"host_band_gap_eV": 2.36, "stable_charges": [1, -1], "further_charges_may_be_stable": true, "transition_levels": [{"charges": "+1/-1", "above_valence_band_eV": 1.38, "below_conduction_band_eV": 0.98}]}, "structure": {"cell": {"a": 17.842, "b": 7.03, "c": 12.094}, "sites": [["Ge", "4a", 0.0418, 0.1752, 0], ["Ge", "4a", 0.145, 0.6793, 0.498], ["Ge", "4a", 0.1691, 0.8101, 0.9217], ["Ge", "4a", 0.2261, 0.308, 0.934], ["Se", "4a", 0.0082, 0.329, 0.8312], ["Se", "4a", 0.0436, 0.8386, 0.9793], ["Se", "4a", 0.0525, 0.7569, 0.6317], ["Se", "4a", 0.1093, 0.8286, 0.3295], ["Se", "4a", 0.149, 0.2954, 0.0922], ["Se", "4a", 0.1466, 0.341, 0.4809], ["Se", "4a", 0.1774, 0.5366, 0.8083], ["Se", "4a", 0.2157, 0.0538, 0.8058], ["Se", "4a", 0.2432, 0.7878, 0.0811]], "relaxed_in": "r²SCAN+rVV10", "starting_structure": "a measured one from the Crystallography Open Database"}, "ground_state": {"method": "r²SCAN+rVV10", "program": "our DFT code", "energy_above_hull_meV_per_atom": 6, "magnetic_order": "none"}, "notes_on_the_results": {"notes": ["Charges from +1 to −1 were calculated, in a supercell of 104 atoms whose images lie 14.0 Å apart. There, at one mean-value k-point, away from Γ, VASP relaxed 30 defect structures with PBEsol, and then, with r²SCAN+rVV10, the best at each charge that the defect held. A relaxation stops, often at its first step in the second functional, once it is predicted to gain under 4 meV more in the first or 8 meV in the second, and that gain is counted. One that runs out of steps may have up to 50 meV left. The size correction (after Kumagai and Oba) uses a static permittivity taken as 5.4 to 10.0 by axis. In our DFT code's perturbation theory with r²SCAN a polar vibration is too near zero in frequency to fix the permittivity, and that vibration is taken as real and very soft. Each of three sites of Se had its own search through the charges. The numbers here are for the site Se6, on which the defect costs least in r²SCAN+rVV10, to within 0.05 eV, at a charge of −1. Of the nine sites that Se has, only three were calculated.", "VASP then relaxed the perfect cell and three of the defect's structures in HSE06, on the same lattice but without dispersion forces. The perfect cell's atoms moved by up to 0.04 Å, which gained 0.16 eV, and the defect's structures were given the same moves beforehand. The valence-band top is the perfect cell's highest level, moved by r²SCAN's step from its k-point to the true top. The gap of 2.36 eV is HSE06's by our DFT code on r²SCAN's structure, plus the 0.08 eV by which relaxing widened it at the cell's k-point.", "With r²SCAN+rVV10, VASP also relaxed the states that are stable or nearly so in a larger supercell, of 208 atoms whose images lie 18.5 Å apart, and corrected them likewise. That changed their energies by −0.01 eV at +1, −0.03 eV at 0 and −0.04 eV at −1. HSE06 wasn't run in that cell, and its energies at those charges are given the same changes.", "As the Fermi level rises through the gap, the defect's charge goes from +1 to −1. (+1/−1) lies 1.38 eV above the valence-band top and 0.98 eV below the conduction-band bottom. It takes more than one electron at once, but there the charge 0 lies 0.03 eV higher, so near that a negative U isn't shown.", "Counting from the valence-band top, the study from r²SCAN+rVV10's energies, in HSE06's gap of 2.28 eV on r²SCAN's structure, has (+1/0) at 1.26 eV; (0/−1) at 1.26 eV.", "At a charge of +1, it has 2 Ge at 2.45 to 2.61 Å, where Se had 2 Ge at 2.34 to 2.37 Å. At a charge of −1, it has 1 Ge at 2.33 Å, where Se had 2 Ge at 2.34 to 2.37 Å (of which 1 Ge is now 3.34 Å away), and lies 1.4 Å off the site, and one Se atom has moved 1.0 Å away from the defect's site.", "The defect's own relaxation in HSE06 gained 0.01 eV at +1, 0.01 eV at 0 and 0.03 eV at −1.", "The following capture's numbers are only for information, and aren't settled, since one of its two states isn't counted as stable. At a charge of −1 the defect can capture a hole from the valence-band top, which frees 1.35 eV. The atoms then move, by 13.5 amu^½ Å in mass-weighted distance, and give 0.58 eV to phonons, so the emission peaks at 0.77 eV. Of that relaxation, 0.05 eV is the correction for the cell's size, mostly for the ions' polarisation beyond it. The motion and its forces are only those within the cell. By the forces that set off that motion, the phonons' mean energy is 19 meV, and so the Huang–Rhys factor is 31. That makes the band 0.25 eV wide at half its height in the cold, and 0.42 eV at 300 K. The two states' parabolas cross 0.25 eV up, which is the classical barrier to capture without light. Any error in HSE06's gap passes into these energies. This capture is at the level (0/−1), 1.35 eV above the valence-band top and 1.00 eV below the conduction-band bottom. That isn't among the levels above, since the state at a charge of 0 misses being stable by 0.03 eV where it comes nearest. In that state, with one unpaired electron and 65% of the atoms' spin on one Ge, one Se and one Br, it has 2 Ge at 2.39 to 2.89 Å, where Se had 2 Ge at 2.34 to 2.37 Å, and lies 0.4 Å off the site.", "The levels on the other sites are only for information, and are from r²SCAN+rVV10's energies in the first supercell, counted from HSE06's valence-band top. On Se7 it costs 0.06 eV less in mid-gap, and has (+1/0) at 1.38 eV; (0/−1) at 1.46 eV. On Se5 it costs 0.13 eV more in mid-gap, and has (+1/0) at 1.18 eV; (0/−1) at 1.30 eV."]}, "run_times": {"this_property": ["Our DFT code, r²SCAN single point (52 atoms, 8 k-points): 72 s on 4 vCPUs (AMD EPYC).", "Our DFT code, r²SCAN single point (52 atoms, 36 k-points): 72 s on 16 vCPUs (AMD EPYC).", "Our DFT code, r²SCAN single point with band energies, 3 runs (52 atoms): from 37 s (8 k-points, bands at 4 k-points) to 88 s (8 k-points, bands at 27 k-points) on 16 vCPUs (AMD EPYC), summing to 2.9 min.", "Our DFT code, HSE06 single point (52 atoms, 4 k-points): 8.1 min on 32 vCPUs (AMD EPYC).", "Our DFT code, r²SCAN DFPT Γ-point phonons, permittivity and Born charges with their ground state (52 atoms, 12 k-points, further k-points of its own for the field's response): 16 min on 16 vCPUs (AMD EPYC).", "pydefect, finite-size charge corrections, 32 runs: 2 to 4 s each on 4 vCPUs, summing to 80 s.", "Its runs, timed or not, include those on the perfect crystal, and the semilocal search for the defect's structures."]}}